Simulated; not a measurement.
{"formula": "Co4PtGa5", "space_group": "P4/mmm", "property": "altermagnetism and spin splitting", "method": {"name": "r²SCAN", "program": "dft", "known_error": "Its classing of a given order agreed with a second analysis for all 137 antiferromagnets in our tests, so it is as sure as the calculated order and structure."}, "notes": ["The values leave out spin–orbit coupling.", "The remaining notes are on the crystal's structure and ground state.", "r²SCAN puts the magnetic metals Cr, Fe and Co too low in energy beside many of their compounds, so one that has been made can seem unstable, most of all where that element is among its competing phases.", "r²SCAN can give a metal moments that are too large, or that the real one lacks, and can choose the wrong order."], "values": {"is_altermagnet": false, "largest_spin_moment_within_a_sphere_μB": 0.94}, "structure": {"cell": {"a": 2.918, "c": 14.453}, "sites": [["Co", "2g", 0, 0, 0.2104], ["Co", "2g", 0, 0, 0.4039], ["Pt", "1a", 0, 0, 0], ["Ga", "1d", 0.5, 0.5, 0.5], ["Ga", "2h", 0.5, 0.5, 0.1175], ["Ga", "2h", 0.5, 0.5, 0.3083]], "relaxed_in": "r²SCAN", "starting_structure": "a calculated one from the Alexandria database"}, "ground_state": {"method": "r²SCAN", "program": "dft", "energy_above_hull_meV_per_atom": 58, "magnetic_order": "antiferromagnetic"}, "notes_on_the_results": {"notes": ["In the calculated order, spins are opposed in all of the Co2–Co2 pairs at 2.78 Å and in all of the Co1–Co2 pairs at 2.80 Å. An element's sites are numbered as they come in the structure. The real crystal's pattern can be another.", "It isn't an altermagnet, since a translation takes one spin's atoms to the other's, which makes the two spins' bands the same at every k-point. None of the orders that were searched is one."]}}